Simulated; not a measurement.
{"material": "amorphous Ge₃₄Se₆₆", "family": "selector and phase-change alloys", "design": {"base": "Se", "second": "Ge", "second_percent": 34, "third": null, "third_percent": 0, "fourth": null, "fourth_percent": 0}, "nominal_atomic_percent": {"Ge": 34.0, "Se": 66.0}, "method": "One cell of this glass, which learned potentials quenched from the melt and DFT then relaxed. One cell's values scatter about the glass's. The melts were cooled under a load, which was chosen to bring six trial glasses near their measured densities. So fast a quench leaves more disorder than a real glass has, and the composition may really crystallise or unmix. VASP then calculated the cells in r²SCAN+rVV10 at one k-point, without spin. A cell counts as relaxed if no force is over 0.15 eV/Å. A learned potential proposes how the ions follow a strain or a field, and directions in which it slides are pinned. That can leave one cell's modulus a fifth too high. The moduli are Voigt's averages, an upper bound. Neighbours are counted within 0.4 Å of the sum of their covalent radii but not across four-membered rings, and their means are over the atoms. The mean bond length averages each kind of bond's median. The formation energy is from the elements' crystals and molecules, whose runs had their own cutoff and k-meshes, with no correction. The electrons' responses are plain r²SCAN's. The spectrum is of independent electrons on a finer mesh, with the empty bands raised by HSE06's shift. Tauc's line is fitted where α is 100,000 to 400,000 per cm. The index is at 1550 nm, from that spectrum alone. The index leaves out the defects' absorption, below the Tauc gap or under 0.25 eV in r²SCAN. A nearly gapless cell's index can be a fifth from the others'.", "check_against_measurements": {"summary": "Against measurements on chalcogenide films and glasses, this method's mean error, and its root-mean-square error in a change, were: density 3% low and 4% (32 cases, and 1 with no value); Young's modulus 14% low and 20% (32 cases); index 7% high and 11% (18 cases); dielectric constant κ 4% high and 24% (8 cases, and 2 with no value); Tauc gap 22% low and 29% (27 cases). Over amorphous materials of all sorts, they were 1% high and 2% for 50 bond lengths, and 1% high and 13% for 53 coordination numbers. Between like materials the Tauc gap did no better than predicting no change. There were too few cases to judge dielectric constant κ. No formation energy or thermal conductivity was compared.", "properties": {"density": {"bar": "met", "least_change_taken_as_resolved": "10%"}, "Young's modulus": {"bar": "missed, with an error in a change of 20%, against a bar of 13% and 44% for predicting no change", "least_change_taken_as_resolved": "22%"}, "refractive index": {"bar": "missed, with an error in a change of 11%, against a bar of 3.5% and 22% for predicting no change", "least_change_taken_as_resolved": "13%"}, "mean bond length": {"bar": "missed, with an error in a change of 2.7% among films, against a bar of 2% and 22% for predicting no change", "least_change_taken_as_resolved": "4%"}, "mean coordination number": {"bar": "missed, with an error in a change of 13% (15% among films), against a bar of 10% and 69% for predicting no change", "least_change_taken_as_resolved": "17%"}}, "failed": {"Tauc gap, between like materials": "an error in a change of 29%, against a bar of 9% and 24% for predicting no change"}}, "atoms_in_the_cell": {"Ge": 34, "Se": 66}, "density_g_per_cm3": 4.168, "youngs_modulus_gpa": 17.08, "mean_coordination": 2.68, "mean_bond_length_angstrom": 2.38, "formation_energy_ev_per_atom": -0.201, "bulk_modulus_gpa": 11.879, "shear_modulus_gpa": 6.776, "failures": [], "structure_from_the_learned_potential": {"cubic_cell_side_angstrom": 14.358, "positions_angstrom": {"Ge": [[13.369, 2.403, 4.116], [1.502, 13.565, 13.161], [14.009, 11.539, 10.744], [3.528, 0.008, 7.301], [5.698, 8.088, 0.522], [11.938, 0.617, 6.812], [6.032, 0.251, 9.952], [4.626, 4.635, 1.257], [12.906, 5.114, 13.068], [10.784, 5.345, 11.067], [8.758, 7.479, 9.164], [4.97, 3.243, 8.011], [5.704, 11.076, 1.311], [1.659, 2.813, 14.251], [9.794, 2.198, 4.556], [7.608, 6.356, 12.211], [11.317, 13.728, 10.573], [0.489, 13.67, 5.089], [5.752, 11.558, 7.83], [1.632, 8.767, 9.818], [9.15, 11.989, 0.043], [7.341, 3.594, 2.272], [9.572, 8.893, 5.865], [0.661, 5.671, 4.788], [6.457, 6.533, 8.925], [13.713, 9.2, 4.784], [1.864, 10.078, 13.098], [10.79, 9.681, 2.781], [2.274, 5.498, 7.399], [9.672, 5.882, 3.837], [13.017, 9.345, 8.125], [8.574, 14.035, 12.268], [5.208, 8.539, 8.286], [2.083, 11.85, 1.846]], "Se": [[4.253, 12.401, 6.247], [10.253, 9.938, 0.49], [13.895, 10.217, 12.696], [2.907, 4.977, 5.194], [0.632, 6.079, 13.556], [2.635, 3.55, 1.946], [11.462, 1.482, 3.03], [1.587, 11.691, 4.197], [5.541, 5.979, 11.05], [2.967, 1.072, 13.328], [0.834, 7.748, 3.655], [8.797, 4.324, 11.828], [4.209, 12.871, 1.727], [7.4, 13.113, 8.614], [3.126, 11.99, 12.55], [10.612, 6.065, 8.812], [11.398, 7.338, 2.99], [4.609, 1.798, 6.183], [12.177, 3.598, 0.39], [1.909, 4.402, 12.523], [12.7, 3.973, 10.99], [3.709, 14.321, 9.67], [0.346, 10.207, 6.692], [2.866, 7.913, 7.812], [9.398, 4.671, 1.829], [6.017, 9.639, 6.35], [10.137, 4.34, 5.546], [8.073, 7.272, 4.967], [5.018, 10.368, 9.756], [5.71, 9.123, 2.663], [14.306, 5.817, 7.056], [1.177, 14.204, 7.305], [13.795, 1.918, 0.057], [6.24, 0.108, 12.337], [1.546, 11.092, 9.373], [5.656, 10.033, 13.532], [7.692, 1.671, 3.586], [11.985, 11.072, 9.498], [14.32, 13.854, 11.35], [6.083, 5.124, 7.05], [5.796, 5.107, 3.277], [13.67, 4.571, 3.203], [9.485, 0.947, 10.542], [12.945, 10.617, 3.046], [2.856, 8.309, 11.778], [12.562, 13.129, 5.45], [10.0, 14.224, 14.187], [7.646, 6.816, 0.167], [2.113, 9.585, 1.052], [3.894, 6.599, 0.139], [6.186, 3.138, 0.249], [13.869, 7.756, 9.736], [2.92, 3.975, 9.065], [9.429, 10.747, 4.433], [9.602, 0.831, 6.494], [6.642, 2.497, 9.479], [12.664, 0.672, 9.038], [11.406, 6.9, 12.753], [7.527, 12.551, 1.658], [13.124, 2.621, 6.423], [8.638, 8.32, 11.35], [11.925, 8.094, 6.197], [8.657, 11.662, 12.103], [0.93, 1.096, 3.61], [9.157, 9.576, 8.092], [0.362, 13.099, 0.819]]}}, "structure_relaxed_by_dft": {"cubic_cell_side_angstrom": 14.518, "positions_angstrom": {"Ge": [[13.606, 2.484, 4.247], [1.761, 13.757, 13.429], [14.326, 11.851, 11.029], [3.5, 0.051, 7.318], [5.824, 8.01, 0.451], [12.201, 0.73, 7.008], [6.11, 0.26, 9.859], [4.674, 4.608, 1.293], [13.109, 5.126, 13.056], [10.864, 5.348, 11.118], [8.841, 7.515, 9.137], [4.965, 3.337, 8.027], [5.804, 11.002, 1.36], [1.705, 2.83, 14.51], [10.053, 2.317, 4.641], [7.678, 6.381, 12.194], [11.718, 14.107, 10.983], [0.464, 13.819, 5.163], [5.741, 11.699, 7.828], [1.585, 8.965, 10.076], [9.177, 12.164, 0.01], [7.393, 3.534, 2.399], [9.686, 8.781, 5.756], [0.631, 5.866, 5.008], [6.498, 6.632, 8.931], [13.546, 9.261, 5.078], [2.064, 10.278, 13.342], [10.903, 9.738, 2.688], [2.28, 5.727, 7.586], [9.816, 5.952, 3.681], [12.628, 9.391, 8.491], [8.585, 14.103, 12.209], [5.207, 8.659, 8.352], [2.119, 11.892, 2.005]], "Se": [[4.232, 12.586, 6.273], [10.6, 10.314, 0.388], [14.27, 10.517, 12.98], [2.948, 5.333, 5.371], [0.716, 6.122, 13.239], [2.578, 3.737, 2.006], [11.706, 1.588, 3.102], [1.462, 11.769, 4.323], [5.594, 6.034, 11.059], [3.164, 1.127, 13.726], [0.617, 7.942, 3.892], [8.833, 4.337, 11.793], [4.321, 12.767, 1.962], [7.452, 13.214, 8.588], [3.398, 12.177, 12.854], [10.727, 6.102, 8.871], [11.278, 7.376, 2.408], [4.455, 1.926, 6.196], [12.534, 3.789, 0.424], [1.919, 4.21, 12.6], [12.71, 3.861, 11.081], [3.783, 14.477, 9.668], [14.421, 10.293, 6.979], [2.812, 8.14, 7.996], [9.421, 4.56, 1.801], [5.934, 9.756, 6.374], [10.473, 4.514, 5.448], [8.14, 7.197, 4.876], [5.095, 10.511, 9.803], [5.912, 8.981, 2.615], [14.458, 5.938, 7.295], [1.158, 14.309, 7.381], [13.997, 1.961, 0.142], [6.286, 0.173, 12.24], [1.613, 11.278, 9.585], [5.737, 10.016, 13.705], [7.872, 1.736, 3.849], [12.185, 11.596, 10.11], [0.327, 14.149, 11.585], [6.092, 5.207, 7.055], [5.84, 5.107, 3.305], [13.915, 4.673, 3.383], [9.534, 0.589, 10.33], [12.992, 10.686, 3.229], [2.996, 8.537, 11.97], [12.678, 13.412, 5.564], [9.839, 14.462, 14.219], [7.772, 6.764, 0.006], [2.15, 9.649, 1.132], [4.006, 6.535, 0.056], [6.195, 2.975, 0.417], [14.03, 7.984, 10.106], [2.995, 4.143, 9.186], [9.396, 10.631, 4.314], [9.87, 1.054, 6.659], [6.722, 2.503, 9.354], [12.94, 0.786, 9.234], [11.514, 6.874, 12.824], [7.596, 12.525, 1.724], [13.377, 2.73, 6.557], [8.742, 8.333, 11.35], [11.842, 7.757, 5.935], [8.594, 11.723, 12.28], [0.965, 1.112, 3.715], [9.155, 9.556, 7.952], [0.553, 13.283, 0.896]]}}, "run_times": ["melt and quench on a learned NEP in LAMMPS, and an anneal on PET-MAD-S 1.6, 6 runs (100 atoms): 738 to 1,426 s each on 4 vCPUs (AMD EPYC, Intel Xeon).", "r²SCAN+rVV10 relaxation in VASP, 6 runs (100 atoms): 530 to 1,140 s each on 16 vCPUs (AMD EPYC, Intel Xeon).", "r²SCAN response to a field in VASP, 4 runs (100 atoms): 1,056 to 2,379 s each on 16 vCPUs (AMD EPYC, Intel Xeon).", "r²SCAN+rVV10 force constants in VASP, 4 runs (100 atoms): 523 to 826 s each on 16 vCPUs (AMD EPYC, Intel Xeon).", "r²SCAN+rVV10 elastic constants in VASP, 6 runs (100 atoms): 701 to 1,285 s each on 16 vCPUs (AMD EPYC, Intel Xeon).", "HSE06 levels in VASP, 4 runs (100 atoms): 161 to 262 s each on 16 vCPUs (AMD EPYC, Intel Xeon).", "r²SCAN optical spectrum in VASP, 4 runs (100 atoms): 353 to 557 s each on 16 vCPUs (AMD EPYC, Intel Xeon)."]}